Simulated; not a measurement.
{"material": "amorphous Si₀.₆La₀.₄O₁.₃₁N₀.₃₃ on Si", "family": "amorphous insulators on silicon, germanium and other cubic channels", "design": {"channel": "Si", "host": "Si", "guest": "La", "share": 0.4, "nitrogen": 0.2}, "what": "one cell of amorphous Si₀.₆La₀.₄O₁.₃₁N₀.₃₃", "formula": "La16N12O54Si24", "method": "Quenched from the melt with the learned potential PET-MAD, which also gave the vibrations, and relaxed with its cell in r²SCAN (our DFT code). The gap with vibrations is from one snapshot, so its difference from the gap at rest is noisy. A gap is at Γ. It passes over one filled level for every 20 anions, and up to as many empty ones that are spread over fewer than ten atoms. The optical permittivity is from r²SCAN in VASP.", "check_against_measurements": {"summary": "This method failed its check, against internal photoemission from one group on 12 channels and photoemission from seven groups on silicon. Between channels, a change in the insulator's conduction edge over the channel's valence edge was 0.68 eV off (root mean square), where 0.5 was allowed and predicting no change gives 0.70. A change of insulator was 0.69 eV off for electrons, against 0.64, and 0.87 for holes, against 0.92. Without silica, both were about twice as far off as predicting no change. Against internal photoemission, the conduction edges of insulators other than silica lay 0.5 eV too low on silicon, on average, and 0.5 eV too high on germanium. Barriers for holes were 0.7 eV too high on average, and Al₂O₃'s and HfO₂'s on silicon 0.9 to 2.3 eV too high. Nine of the alloy channels weren't compared, SiGe among them. The channel's gap, which the barrier for electrons subtracts, is unchecked, as are the density, the permittivity and the bonds.", "properties": {}}, "caveats": ["By our own rule, a cell is partly crystallised if its cations' strongest Bragg peak is over half a perfect crystal's. Glassy ones have 0.15 to 0.4 of it, and some lie between.", "The hybrid's gaps of these glasses can miss those of real films by about 2 eV either way. Silica's is 9.9 eV against a measured 8.9 (Afanas'ev and Stesmans, 2000)."], "quench_ps": 14.4, "partly_crystallised": false, "density_g_cm3": 4.104, "optical_permittivity_zz": 3.234, "gap_ev": {"r2scan": 3.774, "hse06": 4.749, "dielectric_dependent_pbe0": 5.997, "dielectric_dependent_pbe0_with_vibrations": 5.862}, "cations": {"La": {"anions_around": 6.75, "median_bond_angstrom": 2.517}, "Si": {"anions_around": 4.0, "median_bond_angstrom": 1.658}}, "largest_force_left_ev_angstrom": 0.04, "structure_from_learned_potential": {"lattice_angstrom": [[11.619, 0.0, 0.0], [0.0, 11.619, 0.0], [0.0, 0.0, 11.619]], "sites_fractional": [["O", 0.88, 0.0825, 0.8449], ["O", 0.1505, 0.1717, 0.6074], ["O", 0.5287, 0.3623, 0.5196], ["O", 0.6582, 0.4426, 0.6916], ["O", 0.1633, 0.6042, 0.957], ["O", 0.6457, 0.1825, 0.4205], ["La", 0.6951, 0.9957, 0.926], ["La", 0.4565, 0.0869, 0.4016], ["Si", 0.5382, 0.6954, 0.216], ["La", 0.2345, 0.9796, 0.6248], ["La", 0.2645, 0.684, 0.7304], ["La", 0.9325, 0.6631, 0.3107], ["Si", 0.7245, 0.5679, 0.6575], ["N", 0.5088, 0.0637, 0.8446], ["O", 0.2281, 0.5888, 0.3891], ["O", 0.9793, 0.1078, 0.0614], ["Si", 0.1033, 0.3, 0.5824], ["N", 0.0554, 0.2245, 0.2495], ["O", 0.1903, 0.3942, 0.521], ["Si", 0.1423, 0.4948, 0.4359], ["O", 0.2068, 0.1341, 0.113], ["O", 0.7679, 0.4637, 0.0265], ["Si", 0.7044, 0.4983, 0.1488], ["La", 0.0753, 0.4544, 0.8771], ["O", 0.0823, 0.5801, 0.7156], ["O", 0.17, 0.8468, 0.7982], ["N", 0.7782, 0.2213, 0.6167], ["O", 0.5564, 0.6941, 0.3575], ["O", 0.5779, 0.0381, 0.0987], ["Si", 0.9896, 0.129, 0.9176], ["Si", 0.0804, 0.1053, 0.1627], ["La", 0.7782, 0.3028, 0.7961], ["O", 0.0819, 0.4465, 0.3155], ["Si", 0.4419, 0.9287, 0.8523], ["O", 0.7668, 0.7675, 0.3808], ["O", 0.3141, 0.9656, 0.9153], ["N", 0.0067, 0.84, 0.4056], ["O", 0.8464, 0.2615, 0.3179], ["La", 0.2454, 0.5915, 0.1178], ["O", 0.5543, 0.2581, 0.7289], ["O", 0.0282, 0.9291, 0.6213], ["N", 0.5834, 0.0589, 0.6065], ["Si", 0.6586, 0.7144, 0.4566], ["Si", 0.9788, 0.5874, 0.6257], ["O", 0.3627, 0.2437, 0.0213], ["Si", 0.172, 0.9348, 0.904], ["O", 0.5866, 0.8194, 0.1647], ["La", 0.5848, 0.652, 0.9258], ["N", 0.7016, 0.5903, 0.5175], ["O", 0.3947, 0.5969, 0.8795], ["La", 0.9442, 0.0985, 0.6393], ["O", 0.3731, 0.1368, 0.671], ["O", 0.3995, 0.9151, 0.5046], ["Si", 0.6707, 0.9342, 0.6176], ["N", 0.0718, 0.9756, 0.2247], ["O", 0.4055, 0.2034, 0.2366], ["O", 0.9426, 0.7191, 0.5965], ["N", 0.1144, 0.069, 0.8703], ["O", 0.0419, 0.4127, 0.1004], ["O", 0.022, 0.5442, 0.4962], ["La", 0.3017, 0.7784, 0.3789], ["O", 0.6566, 0.3696, 0.1969], ["O", 0.7228, 0.9246, 0.7432], ["O", 0.725, 0.2066, 0.9711], ["O", 0.2754, 0.3974, 0.8658], ["O", 0.8631, 0.5224, 0.675], ["Si", 0.4026, 0.4583, 0.8546], ["Si", 0.0354, 0.8127, 0.5464], ["Si", 0.5061, 0.1239, 0.7127], ["Si", 0.5353, 0.3792, 0.6537], ["N", 0.6036, 0.5977, 0.1331], ["O", 0.4121, 0.9472, 0.2536], ["La", 0.6979, 0.3829, 0.4096], ["Si", 0.3062, 0.2283, 0.1463], ["O", 0.2424, 0.3524, 0.1812], ["La", 0.5552, 0.2496, 0.0628], ["O", 0.1977, 0.9824, 0.4223], ["La", 0.811, 0.9492, 0.319], ["O", 0.6913, 0.6488, 0.7636], ["O", 0.6172, 0.9869, 0.3127], ["O", 0.044, 0.3397, 0.7006], ["La", 0.2837, 0.1896, 0.8484], ["Si", 0.5403, 0.9483, 0.2], ["O", 0.1333, 0.7407, 0.2012], ["Si", 0.0674, 0.971, 0.3743], ["O", 0.1698, 0.773, 0.561], ["N", 0.6066, 0.8173, 0.5564], ["O", 0.4293, 0.447, 0.7146], ["O", 0.9712, 0.2699, 0.9164], ["O", 0.8026, 0.5209, 0.2485], ["O", 0.1119, 0.881, 0.0194], ["O", 0.3956, 0.7018, 0.5635], ["Si", 0.965, 0.2106, 0.3706], ["O", 0.5096, 0.4121, 0.929], ["O", 0.5311, 0.8495, 0.9263], ["O", 0.7657, 0.0002, 0.5266], ["Si", 0.4606, 0.8205, 0.5942], ["Si", 0.0598, 0.848, 0.1463], ["La", 0.8598, 0.301, 0.1093], ["N", 0.412, 0.8627, 0.7255], ["N", 0.9663, 0.0724, 0.4101], ["O", 0.001, 0.286, 0.4836], ["Si", 0.6951, 0.1345, 0.5404], ["O", 0.9247, 0.8116, 0.1628], ["O", 0.3984, 0.6904, 0.2015], ["Si", 0.1049, 0.3581, 0.2105]]}, "structure_after_r2scan": {"lattice_angstrom": [[11.823, -0.007, 0.328], [-0.007, 11.679, 0.176], [0.328, 0.176, 11.522]], "sites_fractional": [["O", 0.8929, 0.0716, 0.8507], ["O", 0.1043, 0.1599, 0.6086], ["O", 0.5332, 0.3929, 0.5205], ["O", 0.6601, 0.4424, 0.6924], ["O", 0.165, 0.6, 0.9487], ["O", 0.6256, 0.1973, 0.418], ["La", 0.6858, 0.0146, 0.9089], ["La", 0.4508, 0.081, 0.3968], ["Si", 0.5489, 0.6988, 0.2162], ["La", 0.2222, 0.9854, 0.631], ["La", 0.2617, 0.6812, 0.7383], ["La", 0.9244, 0.6645, 0.335], ["Si", 0.7237, 0.5704, 0.6575], ["N", 0.4929, 0.0633, 0.8378], ["O", 0.2308, 0.5786, 0.4004], ["O", 0.9847, 0.1007, 0.0645], ["Si", 0.0687, 0.2891, 0.5763], ["N", 0.0586, 0.224, 0.2456], ["O", 0.1701, 0.374, 0.5167], ["Si", 0.1389, 0.4842, 0.4344], ["O", 0.2098, 0.1473, 0.0986], ["O", 0.7832, 0.4633, 0.0314], ["Si", 0.718, 0.5038, 0.1532], ["La", 0.0883, 0.4449, 0.8819], ["O", 0.0801, 0.5678, 0.7165], ["O", 0.1711, 0.8445, 0.8006], ["N", 0.7653, 0.2201, 0.6068], ["O", 0.5643, 0.6976, 0.3583], ["O", 0.5892, 0.0462, 0.0891], ["Si", 0.0, 0.1202, 0.9161], ["Si", 0.0867, 0.1066, 0.1587], ["La", 0.8082, 0.3166, 0.7703], ["O", 0.0863, 0.4498, 0.309], ["Si", 0.4386, 0.924, 0.8515], ["O", 0.7665, 0.7825, 0.3823], ["O", 0.3129, 0.9491, 0.9261], ["N", 0.021, 0.8355, 0.4103], ["O", 0.8415, 0.2337, 0.3053], ["La", 0.2575, 0.6042, 0.1058], ["O", 0.528, 0.263, 0.7203], ["O", 0.0273, 0.916, 0.6305], ["N", 0.5709, 0.0613, 0.6014], ["Si", 0.6588, 0.7209, 0.457], ["Si", 0.9797, 0.5768, 0.6297], ["O", 0.3886, 0.2408, 0.0378], ["Si", 0.174, 0.9275, 0.9078], ["O", 0.5965, 0.8241, 0.1595], ["La", 0.5823, 0.6564, 0.9309], ["N", 0.7118, 0.5994, 0.516], ["O", 0.3884, 0.5963, 0.9053], ["La", 0.9101, 0.0625, 0.6344], ["O", 0.3565, 0.1349, 0.6724], ["O", 0.3927, 0.9123, 0.5069], ["Si", 0.6591, 0.94, 0.6058], ["N", 0.0877, 0.9764, 0.2246], ["O", 0.3715, 0.2064, 0.264], ["O", 0.9487, 0.7093, 0.5986], ["N", 0.1269, 0.0627, 0.8744], ["O", 0.0367, 0.41, 0.0968], ["O", 0.0187, 0.5345, 0.4973], ["La", 0.3019, 0.7685, 0.3862], ["O", 0.664, 0.3767, 0.205], ["O", 0.7299, 0.9397, 0.7205], ["O", 0.7288, 0.2193, 0.9506], ["O", 0.287, 0.3884, 0.8781], ["O", 0.8574, 0.5219, 0.6795], ["Si", 0.4058, 0.4622, 0.8672], ["Si", 0.043, 0.8052, 0.5513], ["Si", 0.4891, 0.128, 0.7047], ["Si", 0.5342, 0.3918, 0.6567], ["N", 0.6204, 0.6038, 0.1336], ["O", 0.4251, 0.9504, 0.2496], ["La", 0.7026, 0.387, 0.4131], ["Si", 0.3055, 0.2345, 0.1523], ["O", 0.2393, 0.3602, 0.1646], ["La", 0.5742, 0.2721, 0.0628], ["O", 0.1991, 0.9851, 0.4267], ["La", 0.8198, 0.9572, 0.3053], ["O", 0.6865, 0.6504, 0.7625], ["O", 0.6277, 0.9946, 0.3011], ["O", 0.0026, 0.343, 0.6881], ["La", 0.3001, 0.1737, 0.8793], ["Si", 0.5533, 0.953, 0.194], ["O", 0.149, 0.7419, 0.2053], ["Si", 0.0751, 0.9693, 0.3766], ["O", 0.1737, 0.7669, 0.5684], ["N", 0.5995, 0.8203, 0.5556], ["O", 0.4386, 0.4695, 0.7257], ["O", 0.9865, 0.2606, 0.914], ["O", 0.8073, 0.5249, 0.2555], ["O", 0.1087, 0.8703, 0.0218], ["O", 0.3954, 0.6998, 0.5671], ["Si", 0.9597, 0.2011, 0.3642], ["O", 0.5144, 0.4218, 0.9363], ["O", 0.5331, 0.8538, 0.9225], ["O", 0.7484, 0.0096, 0.5057], ["Si", 0.4541, 0.8199, 0.5958], ["Si", 0.0697, 0.8461, 0.1579], ["La", 0.8665, 0.296, 0.1018], ["N", 0.4072, 0.856, 0.7305], ["N", 0.9679, 0.0642, 0.4101], ["O", 0.9794, 0.287, 0.4696], ["Si", 0.6803, 0.1419, 0.5304], ["O", 0.9367, 0.8111, 0.182], ["O", 0.412, 0.6888, 0.202], ["Si", 0.1037, 0.3606, 0.2049]]}, "run_times": ["r²SCAN and HSE06 on the channel's crystal in our DFT code (8 atoms): 26 s on 16 vCPUs (Intel Xeon).", "melt, quench and vibrations of the glass with PET-MAD, 6 runs (106 atoms): 914 to 2,128 s each on 4 vCPUs (AMD EPYC, Intel Xeon).", "r²SCAN relaxation of the glass in our DFT code, 6 runs (106 atoms): 327 to 614 s each on 16 vCPUs (AMD EPYC, Intel Xeon).", "levels of the glass in our DFT code, once with HSE06 and twice with dielectric-dependent PBE0, 6 runs (106 atoms): 244 to 851 s each on 16 vCPUs (AMD EPYC, Intel Xeon).", "melt and quench of the insulator on the channel with PET-MAD, 10 runs (221 atoms): 563 to 2,704 s each on 16 vCPUs (AMD EPYC, Intel Xeon).", "r²SCAN relaxation of the stack in our DFT code, 10 runs (221 atoms): 109 to 311 s each on 16 vCPUs (AMD EPYC, Intel Xeon)."]}